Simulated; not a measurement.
{"formula": "Ba2ZnP2", "space_group": "Ibam", "property": "refractive index and optical absorption", "method": {"name": "r²SCAN+rVV10 by independent particles, moved to HSE06's gap, without excitons, local fields, phonons or spin–orbit coupling", "program": "dft", "known_error": "In our tests on 54 crystals with direct gaps over 1.2 eV, it missed the refractive index measured below the gap by 3% on average, while Abbe numbers were about a quarter too high, and absorption near the edge was often only half the measured."}, "notes": ["The onsets share the error of HSE06's gap. In our tests on 150 semiconductors to which it gave 1 to 4 eV, HSE06 missed the measured gap by 0.3 eV on average, and was up to about 1 eV too narrow in ionic ones.", "Coordinates of k are in the reciprocal axes of the conventional cell."], "caution": "Some of these results are doubtful; see the notes after them.", "values": {"refractive_index_at_long_wavelengths": 2.92, "electronic_permittivity": 8.54, "refractive_index_at_589_nm": 3.48, "refractive_index_at_589_nm_by_polarisation": {"along a": 3.31, "along b": 3.4, "along c": 3.74}, "birefringence_at_long_wavelengths": 0.21, "birefringence_at_589_nm": 0.424, "abbe_number": null, "onset_of_direct_absorption_at_1_per_μm_eV": 1.48, "onset_above_band_gap_eV": 0.27, "onset_of_direct_absorption_at_10_per_μm_eV": 2.31, "direct_absorption_at_589_nm_per_μm": 6.0, "efficiency_of_an_ideal_solar_cell_0.5_μm_thick_by_direct_absorption_percent": 25.0}, "structure": {"cell": {"a": 6.747, "b": 13.142, "c": 6.366}, "sites": [["Ba", "8j", 0.1922, 0.36, 0], ["Zn", "4a", 0, 0, 0.25], ["P", "8j", 0.1978, 0.1052, 0]], "relaxed_in": "r²SCAN+rVV10", "starting_structure": "a calculated one, made by putting other elements into a structure from the Materials Project or the Crystallography Open Database and relaxing it with the learned potential PET-OMat"}, "ground_state": {"method": "r²SCAN+rVV10", "program": "dft", "energy_above_hull_meV_per_atom": 0, "magnetic_order": "none"}, "notes_on_the_results": {"notes": ["Every transition is moved up by 0.40 eV, which makes the least direct gap 1.39 eV, as in HSE06. The band gap in HSE06 is 1.21 eV, and without phonons nothing is absorbed between the two.", "The transition across r²SCAN+rVV10's least direct gap, at the zone-boundary point k = (0, 1, 0), is allowed: its Kane energy 2|p|²/m is 1.03 eV, as a mean over polarisations (0.00 along a, 0.00 along b and 3.1 along c). That is summed over the 3 transitions within about 0.03 eV of the lowest.", "Some polarisation reaches 1 per μm at 1.42 eV, and at 1.62 eV all of them do, a spread of 0.20 eV. By axis, it is first reached at 1.54 eV along a, 1.62 eV along b and 1.42 eV along c.", "Up to 8 eV, the mean ε₂, smoothed, has peaks of 11 at 3.7 eV and 11 at 4.8 eV.", "Light of 589 nm lies above the direct gap, so the index there is the real part of a complex one, which we haven't tested and which can change fast with the wavelength. The mean index rises by 0.2968 from 656 to 486 nm, for an Abbe number of 8.4, which doesn't count, since the crystal absorbs at or near those wavelengths.", "Sunlight (AM1.5G) offers 39.4 mA/cm² above the band gap of 1.21 eV, of which a film 500 nm thick on a mirror, with no reflection at its front, absorbs 29.9 by direct transitions. With only the radiative loss of a perfect absorber with that gap, a film's efficiency would be 25.0%.", "The remaining notes are on the crystal's structure and ground state.", "At its size, the gap in r²SCAN+rVV10 is typically 20 to 40% too narrow, by our tests, and can be under half the real one."]}, "run_times": {"this_property": ["HSE06 single point with band energies (10 atoms, 48 k-points, bands at 4 k-points): 24 s on 16 vCPUs (AMD EPYC).", "r²SCAN+rVV10 single point with independent-particle optics, 2 runs (10 atoms, 128 k-points): 34 s (1 k-point for the optics, 36 empty bands) and 6.2 min (71 empty bands) on 4 vCPUs (AMD EPYC).", "Together these used 33 vCPU-minutes."]}}